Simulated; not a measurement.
{"formula": "NaGe2N3", "space_group": "Cmc2_1", "property": "band gap under pressure", "method": {"name": "r²SCAN, from cells of slightly less and more volume with the shape and atoms relaxed, at 0 K", "program": "dft", "known_error": "In our tests of r²SCAN on nine mostly stiff crystals without moments, the gap's dE/d ln V was on average 1.0 eV from the measured one and its dE/dP 7 meV per GPa, though a soft crystal's error per GPa can be many times that."}, "notes": ["The remaining notes are on the crystal's structure and ground state.", "The gap in r²SCAN is typically 20 to 30% too narrow, by our tests."], "values": {"gap_slope_with_pressure_meV_per_GPa": 60.7, "gap_slope_with_log_volume_eV": -9.25, "least_direct_gap_slope_with_log_volume_eV": -8.58, "hydrostatic_bulk_modulus_GPa": 152}, "structure": {"cell": {"a": 9.873, "b": 5.778, "c": 5.124}, "sites": [["Na", "4a", 0, 0.1623, 0], ["Ge", "8b", 0.1681, 0.3434, 0.4676], ["N", "4a", 0, 0.243, 0.5371], ["N", "8b", 0.2091, 0.3679, 0.1125]], "relaxed_in": "r²SCAN", "starting_structure": "a calculated one from the Materials Project"}, "ground_state": {"method": "r²SCAN", "program": "dft", "energy_above_hull_meV_per_atom": 0, "band_gap_eV": 3.08, "magnetic_order": "none"}, "notes_on_the_results": {"notes": ["With 2% less and more volume (steps of 0.02 in ln V), and the shape and atoms relaxed, the pressure changes by +3.16 and −2.93 GPa, which is a bulk modulus of 152 GPa. Each 1% of volume changes a by 0.29%, b by 0.35% and c by 0.36%.", "The r²SCAN gap changes by +184 meV when squeezed and by −186 meV when stretched, so dE/d ln V is −9.25 eV and dE/dP is 60.7 meV per GPa.", "The least direct gap changes by +169 meV when squeezed and by −174 meV when stretched, so its dE/d ln V is −8.58 eV and its dE/dP is 56.3 meV per GPa."]}, "run_times": {"this_property": ["r²SCAN relaxation in a fixed cell, 6 runs (12 atoms, 256 k-points): from 10 s (2 steps) to 22 s (5 steps) on 16 vCPUs (AMD EPYC), summing to 89 s.", "r²SCAN single point with band energies, 3 runs (12 atoms, 72 k-points, bands at 52 k-points): 12 to 13 s each on 4 vCPUs (AMD EPYC), summing to 38 s.", "Together these used 26 vCPU-minutes."]}}